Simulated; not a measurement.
{"formula": "AgAlS2", "space_group": "I-42d", "property": "band gap's change with temperature", "method": {"name": "the non-adiabatic theory of Allen, Heine and Cardona, with r²SCAN's electrons and harmonic phonons from displaced atoms in a supercell, and a learned potential's thermal expansion", "program": "VASP 6.6.1, with our DFT code for the Born charges, the electronic permittivity and the expansion's effect on the gap; UPET 0.3.1 for the learned potentials; phonopy 4.13.0 to test the phonons; and our own scripts for the force constants, the longest polar waves, Fröhlich's estimate and the expansion", "known_error": "In our tests on tetrahedral group IV, III–V and II–VI semiconductors, 12 slopes near 300 K were typically 12% off measurement, mostly too gentle, and 15 zero-point shifts 40% off (most against the values in Miglio et al., arXiv:2011.12765), mostly too large in size, but other crystals may err far more: in LiH the method missed nearly all of the gap's measured fall from 0 to 300 K."}, "notes": ["Each shift, and each change of the cell, is from the static crystal, whose atoms are at rest. A band edge's shift is positive upward in energy. The edges' wave vectors are the ground state's, and a real or warm crystal may order its valleys otherwise. Excitons, spin–orbit coupling and the phonons' anharmonicity are left out.", "The thermal expansion is by the quasi-harmonic approximation to first order, in the learned potential PET-OMAD, on a structure that the potential relaxed and DFT didn't. Its strains are put on the cell that is given, and DFT gives their effect on the gap.", "Such potentials' expansions are typically 10 to 20% off measurement, and sometimes far more, and they often err on which axis expands more.", "The phonons were calculated in one supercell, of 64 atoms and with one wave vector for its electrons, and interpolated to a mesh of 14×14×14, with a correction for longer polar waves.", "A broadening of the levels by 20 meV leaves the polar phonons' part of the slope unsure by about 20%, and usually too steep.", "The interpolation has the atoms' dipoles but not their quadrupoles, which overstates the piezoelectric coupling to sound, and can steepen the gap's fall by a few hundredths of a meV/K.", "The real gap of some compounds of Ag widens with warming. If this is such a crystal, even the slope's sign may be wrong. After our tests, and with our DFT code, this method gave PbTe +0.03 meV/K in all and −0.08 at a fixed lattice, against a measured +0.3 to +0.5 (quoted in arXiv:1809.02643).", "Fröhlich's binding, αħω, is what the field of the polar phonons alone would give a carrier at its band edge, and is only for comparison. Its mass is the square of the mean of √m over directions and over the edge's bands, a polar phonon's energy from the edge.", "A band edge's k is in the reciprocal vectors of the cell that is given.", "The gap at 300 K is the ground state's gap plus the shift, so it has that gap's error.", "The remaining notes are on the crystal's structure and ground state.", "r²SCAN puts Cu's and Ag's filled d levels too high, so such a compound's gap is typically 0.6 to 1.1 eV too narrow, and can close."], "caution": "Some of these results are doubtful; see the notes after them.", "structure": {"cell": {"a": 5.731, "c": 10.342}, "sites": [["Ag", "4a", 0, 0, 0], ["Al", "4b", 0, 0, 0.5], ["S", "8d", 0.2952, 0.25, 0.125]], "relaxed_in": "r²SCAN", "starting_structure": "a measured one from the Crystallography Open Database"}, "values": {"slope_at_300_K_meV_per_K": -0.5, "zero_point_shift_meV": -156, "shift_at_300_K_meV": -245, "change_from_0_to_300_K_meV": -89, "band_gap_at_300_K_in_r²SCAN_eV": 2.26, "by_vibrations_at_a_fixed_lattice": {"slope_at_300_K_meV_per_K": -0.46, "zero_point_shift_meV": -135, "shift_at_300_K_meV": -221}, "by_thermal_expansion": {"slope_at_300_K_meV_per_K": -0.04, "zero_point_shift_meV": -22, "shift_at_300_K_meV": -25}, "valence_edge_at_a_fixed_lattice": {"at": "a point near k = (0.57, 0, 0)", "slope_at_300_K_meV_per_K": 0.29, "zero_point_shift_meV": 84, "shift_at_300_K_meV": 140}, "conduction_edge_at_a_fixed_lattice": {"at": "Γ", "slope_at_300_K_meV_per_K": -0.17, "zero_point_shift_meV": -51, "shift_at_300_K_meV": -81}, "frohlich_coupling": {"hole": 1.3, "electron": 0.54}, "frohlich_binding_meV": {"hole": 57, "electron": 23}, "frohlich_mass_m_e": {"hole": 1.5, "electron": 0.24}, "mean_electronic_permittivity": 5.3, "mean_static_permittivity": 7.6, "mean_polar_phonon_meV": 44, "mean_phonon_meV": 28, "rms_displacement_along_one_axis_pm": {"Al": {"0 K": 5.2, "300 K": 10.0}, "S": {"0 K": 5.3, "300 K": 11.0}, "Ag": {"0 K": 5.5, "300 K": 16.7}}, "volume_change_in_a_learned_potential_percent": {"0 K": 0.51, "300 K": 0.41}, "axes_change_at_300_K_in_a_learned_potential_percent": {"a": 0.83, "c": -1.24}}, "measured": ["The measured band gap is 3.19 eV, the energy of the direct band-edge exciton, at 300 K, by thermoreflectance spectroscopy, on a single crystal, taken here to be of the form with space group I-42d (Ho and Pan, AIP Advances, 2012).", "A measured gap includes the effects of vibrations and of spin–orbit coupling, which usually narrow it, and an optical one is lower again by the exciton's binding. Where the gap is indirect, a value that isn't said to be direct or indirect may be the lowest direct gap.", "Measured: band gap 3.13 eV (chalcopyrite).", "Measured: band gap 3.13 eV (single crystal, room-temperature gap)."], "ground_state": {"method": "r²SCAN", "program": "our DFT code", "energy_above_hull_meV_per_atom": 0, "band_gap_eV": 2.51, "magnetic_order": "none"}, "notes_on_the_results": {"notes": ["A second learned potential, PET-MAD, gives its own expansion, likewise of a structure that it relaxed, which moves the gap by −19 meV at 0 K and −31 meV at 300 K, with a slope of −0.072 meV/K.", "Halving that mesh moves the shifts at 0 and 300 K by 11 and 7 meV, and the slope by 0.07 meV/K.", "Another valley lies close to the valence edge, and may shift differently.", "In VASP's runs for the vibrations, the gap between the wave vectors of the ground state's edges is 2.48 eV before any shift."]}, "run_times": {"this_property": ["Our DFT code, r²SCAN single point, 8 runs (8 atoms): from 3 s (5×5×5 k-mesh) to 6 s (245 k-points) on 4 vCPUs (AMD EPYC), summing to 41 s.", "Our DFT code, r²SCAN DFPT permittivity and Born charges with their ground state (8 atoms, 5×5×5 k-mesh, 6×6×6 k-mesh for the field's response in a reduced basis): 97 s on 16 vCPUs (Intel Xeon).", "The learned potential PET-OMAD, relaxation, and quasi-harmonic phonons in supercells (8-atom unit cell): 2.0 min on 4 vCPUs (AMD EPYC).", "Our DFT code, r²SCAN single point with band energies, 10 runs (8 atoms, 75 k-points): from 6 s (bands at 1 k-point) to 11 s (bands at 39 k-points) on 4 vCPUs, summing to 78 s.", "The learned potential PET-MAD, relaxation, and quasi-harmonic phonons in supercells (8-atom unit cell): 3.3 min on 4 vCPUs (AMD EPYC)."]}}